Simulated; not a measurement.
{"formula": "NiIr", "space_group": "Pnma", "property": "relaxed structure and formation energy", "method": {"name": "r²SCAN", "program": "our DFT code", "known_error": "On magnetic metals in our tests, it missed measured formation enthalpies by 0.08 eV per atom and volumes by 2% on average. Its competing phases and elements may have used any of our builds. Put on one zero, their energies agreed within 0.13 meV per atom in nine of ten, but about one magnetic run in fifty ended in another state."}, "notes": ["A learned potential took the relaxation's first steps, and DFT finished it. No distortion of lower symmetry was looked for, except any that an order of spins or orbitals brings, so the crystal may be unstable against one.", "The values with spin–orbit coupling rest on a further run, with no atom moved and the spins started along c. All the others leave it out. In our tests on six compounds, our DFT code and VASP differed by 0.01 eV per atom on average in the coupling's effect on the formation energy.", "The hull is built from a list of measured and predicted phases of these elements, in the same method. Most of those were relaxed by a learned potential and then loosely by DFT, which in a few left the potential's cell as it was.", "In our tests the cohesive energies of 22 transition metals missed by 0.4 eV per atom on average, and a compound carries its elements' errors in proportion.", "The states at the Fermi level are averaged over about 0.1 eV.", "The formation energy is relative to ferromagnetic fcc Ni and fcc Ir."], "caution": "Some of these results are doubtful; see the notes after them.", "structure": {"cell": {"a": 4.527, "b": 4.272, "c": 5.15}, "sites": [["Ni", "4c", 0.0863, 0.25, 0.128], ["Ir", "4c", 0.0891, 0.25, 0.6281]], "relaxed_in": "r²SCAN", "before_relaxation": {"source": "a calculated one from the Alexandria database", "space_group": "Pnma", "cell": {"a": 4.572, "b": 4.318, "c": 5.185}, "sites": [["Ni", "4c", 0.0862, 0.25, 0.1269], ["Ir", "4c", 0.089, 0.25, 0.6271]]}}, "values": {"formation_energy_eV_per_atom": 0.043, "energy_above_hull_meV_per_atom": 64, "cohesive_energy_eV_per_atom": 5.85, "band_gap_eV": 0.0, "states_at_fermi_level_per_eV_per_atom": 1.17, "unenhanced_sommerfeld_coefficient_mJ_per_K2_per_mol_of_atoms": 2.75, "density_g_per_cm3": 16.73, "volume_Å3_per_atom": 12.45, "magnetic_order": "ferromagnetic", "kind_of_order_is_decided_in_this_method": false, "net_moment_μB_per_formula_unit": 0.54, "formation_energy_with_spin_orbit_eV_per_atom": 0.026, "band_gap_with_spin_orbit_eV": 0.0, "states_at_fermi_level_with_spin_orbit_per_eV_per_atom": 1.19, "dimensions_of_bonding": 3, "is_polar": false, "nearest_neighbours_Å": {"Ni–Ir": 2.57}, "neighbours": {"Ni": "8 Ir at 2.57 to 2.63 Å and 4 Ni (2 at 2.59 and 2 at 2.63 Å) [anticuboctahedron]", "Ir": "8 Ni at 2.57 to 2.63 Å and 4 Ir (2 at 2.59 and 2 at 2.64 Å) [anticuboctahedron]"}, "lowest_mixture_of_other_formulas": [{"formula": "NiIr2", "space_group": "Immm", "share_of_atoms": 0.75, "formation_energy_eV_per_atom": -0.007, "structure_is_from": "Alexandria"}, {"formula": "Ni", "share_of_atoms": 0.25}], "energy_above_that_mixture_meV_per_atom": 48}, "notes_on_the_results": {"notes": ["The crystal lies 64 meV per atom above another structure of this formula, one from Alexandria in space group I4_1/amd. That structure has a formation energy of −0.021 eV per atom and 12.4 Å³ per atom, and is listed with 4 atoms in its primitive cell. On its own mesh of k-points, that structure's gap is zero in r²SCAN.", "The magnetic order is undecided, since the lowest states are too close to rank with confidence. DFT often gives a metal weak moments that the real one lacks, so this one's may not be real.", "Spin–orbit coupling takes its largest spin moment from 0.34 to 0.21 μB."]}, "run_times": {"relaxation_and_ground_state": ["The learned potential PET-OMat, first guess at the structure, which DFT may not use (8 atoms): 12 s on 4 vCPUs (AMD EPYC).", "Our DFT code, r²SCAN single point, 38 runs (8 atoms): from 9 s (300 k-points, light settings) to 43 s (300 k-points, spin-polarised, light settings) on 4 vCPUs, summing to 18 min.", "Our DFT code, r²SCAN single point, 9 runs (spin-polarised): from 8 s (16 atoms, 150 k-points, light settings) to 24 s (16 atoms, 168 k-points, light settings) on 16 vCPUs (AMD EPYC), summing to 2.2 min.", "Our DFT code, r²SCAN relaxation, 4 runs: from 9 s (8 atoms, 360 k-points, spin-polarised, 5 steps) to 65 s (16 atoms, 200 k-points, spin-polarised, 6 steps) on 16 vCPUs (AMD EPYC), summing to 2.2 min.", "Our DFT code, r²SCAN single point, 10 runs (8 atoms, 300 k-points, spin-polarised, light settings): 91 s to 6.2 min each on 4 vCPUs (AMD EPYC), summing to 36 min.", "Our DFT code, r²SCAN single point with band energies (8 atoms, 864 k-points, bands at 360 k-points, spin-polarised): 18 s on 16 vCPUs (AMD EPYC).", "Our DFT code, r²SCAN single point with density of states (8 atoms, 216 k-points, 1,728-point k-mesh for the density of states, spin-polarised): 15 s on 16 vCPUs (AMD EPYC).", "Our DFT code, r²SCAN+SOC single point with density of states (8 atoms, 216 k-points, 1,728-point k-mesh for the density of states): 41 s on 16 vCPUs (AMD EPYC).", "Together these used 5.1 vCPU-hours."]}}